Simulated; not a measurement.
{"formula": "PuOF", "space_group": "P4/nmm", "property": "refractive index and optical absorption", "method": {"name": "r²SCAN by independent particles, moved to HSE06's gap, without excitons, local fields, phonons or spin–orbit coupling", "program": "dft", "known_error": "We have no test on magnets, and in our tests on 54 other crystals with direct gaps over 1.2 eV, it missed the refractive index measured below the gap by 3% on average."}, "notes": ["Spin–orbit coupling, which is left out, splits a partly filled f shell, and may change the gap and this spectrum markedly.", "The onsets share the error of HSE06's gap. We have no test on such magnets, and in our tests on four magnetic dioxides of actinides HSE06 missed the measured gap by 0.3 eV on average.", "The remaining notes are on the crystal's structure and ground state.", "A partly filled 5f shell has several states in r²SCAN, and a calculation can end in one that is up to 0.1 eV per atom above the lowest, with another gap and another ranking of the magnetic orders.", "r²SCAN puts the filled 5f levels of plutonium too high and the empty ones too low, so the real gap may be much wider than r²SCAN's, as it was by 1.5 to 2 eV in our tests of three dioxides.", "The ground state's two gaps alone don't show whether spin–orbit coupling has inverted the bands.", "r²SCAN can choose the wrong magnetic order, or give one to a crystal that really has none."], "caution": "Some of these results are doubtful; see the notes after them.", "values": {"refractive_index_at_long_wavelengths": 1.93, "electronic_permittivity": 3.74, "refractive_index_at_589_nm": 1.98, "refractive_index_at_589_nm_by_polarisation": {"across c": 2.01, "along c": 1.93}, "birefringence_at_long_wavelengths": 0.069, "birefringence_at_589_nm": 0.088, "abbe_number": 23, "onset_of_direct_absorption_at_1_per_μm_eV": 3.11, "onset_above_band_gap_eV": 0.08, "onset_of_direct_absorption_at_10_per_μm_eV": 3.59, "direct_absorption_at_589_nm_per_μm": 0, "efficiency_of_an_ideal_solar_cell_0.5_μm_thick_by_direct_absorption_percent": 3.0}, "structure": {"origin_choice": 2, "cell": {"a": 3.975, "c": 5.724}, "sites": [["Pu", "2c", 0.25, 0.25, 0.2158], ["O", "2a", 0.75, 0.25, 0], ["F", "2b", 0.75, 0.25, 0.5]], "relaxed_in": "r²SCAN", "starting_structure": "a calculated one from the Materials Project"}, "ground_state": {"method": "r²SCAN", "program": "dft", "energy_above_hull_meV_per_atom": 0, "magnetic_order": "antiferromagnetic"}, "notes_on_the_results": {"notes": ["Every transition is moved up by 2.54 eV, which makes the least direct gap 3.09 eV, as in HSE06. The band gap in HSE06 is 3.03 eV, and without phonons nothing is absorbed between the two.", "The transition across r²SCAN's least direct gap, at R, is forbidden or nearly so: its Kane energy 2|p|²/m is under 0.01 eV. No transition at that point up to 3.0 eV higher has a mean Kane energy of 1 eV.", "Some polarisation reaches 1 per μm at 3.10 eV, and at 3.47 eV all of them do, a spread of 0.38 eV. By axis, it is first reached at 3.11 eV across c and 3.47 eV along c. In between, the strongest absorption falls back to 1.8 per μm, at 3.42 eV.", "Up to 10 eV, the mean ε₂, smoothed, has 6 peaks, of which the lowest in energy and the most prominent are 0.92 at 3.6 eV, 1.1 at 4.1 eV, 1.8 at 5.8 eV and 1.7 at 8.6 eV.", "Sunlight (AM1.5G) offers 1.7 mA/cm² above the band gap of 3.03 eV, of which a film 500 nm thick on a mirror, with no reflection at its front, absorbs 1.2 by direct transitions. With only the radiative loss of a perfect absorber with that gap, a film's efficiency would be 3.0%. That is as uncertain as the absorption near the edge.", "The shift exceeds the gap that it corrects, so the strength of the absorption near the edge is uncertain. Where that absorption is strong, the index is uncertain too, even at long wavelengths. In a magnet one shift for all transitions is crude, and those within an ion's own shell, which colour many such crystals, are missing. Its magnetic order, with its orbitals, has less symmetry than the given structure, and so adds to any difference between polarisations. Domains, or warmth, would average that part out. With Pu, spin–orbit coupling could lower the edge by as much as 1.2 eV. If p, d or f levels of Pu form a band edge, spin–orbit coupling mixes them, which can brighten a weak or forbidden transition, though not one that parity forbids, and can shrink the spread between polarisations. r²SCAN misplaces the f levels of Pu, so the transitions from or to them are unreliable.", "The order of its spins splits polarisations that the given structure makes alike, so the spread of the onsets is unsure, and the birefringence may owe something to that order.", "The remaining notes are on the crystal's structure and ground state.", "The ground state's moments on plutonium are the spins alone, without the orbital moments that spin–orbit coupling brings. The real moments on plutonium, and their order, may be quite different, or they may vanish.", "A distortion to a lower symmetry strains the crystal by up to 1.7% and shifts atoms by up to 0.05 Å, which is averaged out in the structure that is given."]}, "run_times": {"this_property": ["HSE06 single point with band energies, 2 runs (6 atoms, 72 k-points, bands at 4 k-points, spin-polarised): 85 s to 2.0 min each on 16 vCPUs (AMD EPYC).", "PBEsol+U single point, 3 runs (6 atoms, 36 k-points, spin-polarised): 8 to 25 s each on 4 vCPUs (AMD EPYC), summing to 42 s.", "PBEsol+U search for the lowest filling of the orbitals (6 atoms, 36 k-points, spin-polarised, light settings): 31 s on 4 vCPUs (AMD EPYC).", "r²SCAN single point with independent-particle optics, 2 runs (6 atoms, 420 k-points, spin-polarised): 2.3 min (1 k-point for the optics, 33 empty bands) and 11 min (44 empty bands) on 4 vCPUs (AMD EPYC).", "Together these used 1.9 vCPU-hours."]}}